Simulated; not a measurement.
{"formula": "Sr2RuO4", "space_group": "I4/mmm", "property": "surface energy and work function", "of": {"face": "(0 0 1)", "termination": "O, with Sr at 0.20 Å beneath it as cut"}, "method": {"name": "r²SCAN on a slab", "program": "dft", "known_error": "In our r²SCAN tests on four faces of Fe and Ni, work functions were 0.25 to 1.0 eV too low, and Fe's mean surface energy matched measurement; other magnets' are untested."}, "notes": ["The slab was started in the crystal's magnetic order, and no other was tried at the face.", "The surface stress is rough: in our test on one face of a metal, it went from 0.8 to 1.9 N/m with the mesh and the thickness.", "The moments are sizes, for each element's outermost atoms, however deep those lie. Each is within a sphere whose radius is about 0.4 of its atom's shortest bond, so a change in that bond at the face changes the value by that alone.", "The cut breaks 13.2 Sr–O (2.44 Å) bonds per nm², for the two new faces together.", "The slab is bare and stoichiometric. A learned potential (PET-OMat) chose its cut and starting positions, from which r²SCAN relaxed it. A reconstruction may have been missed, and no other thickness was tried.", "The remaining notes are on the crystal's structure and ground state.", "Without a U, r²SCAN can turn an insulating oxide or halide with moments into a metal.", "r²SCAN can give a metal moments that are too large, or that the real one lacks, and can choose the wrong order."], "caution": "The crystal's structure or ground state is in some doubt; see the notes after the results.", "structure": {"cell": {"a": 3.89, "c": 12.691}, "sites": [["Sr", "4e", 0, 0, 0.3538], ["Ru", "2a", 0, 0, 0], ["O", "4c", 0, 0.5, 0], ["O", "4e", 0, 0, 0.1618]], "relaxed_in": "r²SCAN", "starting_structure": "a measured one from the Crystallography Open Database", "slab": {"atoms": 14, "thickness_A": 12.7, "surface_cell": {"a": 3.89, "b": 3.89, "gamma": 90.0}}}, "values": {"surface_energy_J_per_m2": 0.78, "work_function_eV": 2.39, "tensile_surface_stress_averaged_over_directions_N_per_m": 1.3, "outer_atoms_move_out_from_slab_middle_A": {"O": -0.01}, "moment_within_spheres_of_topmost_atoms_μB": {"Ru": 1.1}, "their_moment_within_spheres_in_the_crystal_μB": {"Ru": 1.09}}, "ground_state": {"method": "r²SCAN", "program": "dft", "energy_above_hull_meV_per_atom": 0, "magnetic_order": "ferromagnetic", "kind_of_order_is_decided_in_this_method": false}, "notes_on_the_results": {"notes": ["The remaining notes are on the crystal's structure and ground state.", "The magnetic order is undecided, since the lowest states are too close to rank with confidence.", "The Ru ions lie on a symmetry axis and, by a rough count from the net moment, may have their d level partly filled, and no run started from a Jahn–Teller distortion that alternates from ion to ion. So r²SCAN could have missed a gap that needs such a distortion, or an order of the orbitals or charges.", "The ground state leaves out spin–orbit coupling, which is strong on Ru, and can change or remove the moments, and with them the order and any gap."]}, "run_times": {"this_property": ["The learned potential PET-OMat, first guess at the structure, which DFT may not use (7 atoms): 6 s on 4 vCPUs (AMD EPYC).", "The learned potential PET-OMat, screening and relaxations of candidate slabs, 3 runs (at most 96 atoms): from 64 s (1 face) to 2.7 min (13 faces) on 16 vCPUs (Intel Xeon), summing to 4.9 min.", "r²SCAN relaxation in a fixed cell, 5 runs (spin-polarised, cell with vacuum): from 48 s (14 atoms, 100 k-points, 3 steps) to 29 min (42 atoms, 30 k-points, 7 steps) on 16 vCPUs (AMD EPYC), summing to 60 min.", "r²SCAN single point, 10 runs (spin-polarised): from 40 s (14 atoms, 196 k-points, cell with vacuum) to 14 min (56 atoms, 49 k-points, cell with vacuum) on 16 vCPUs, summing to 50 min.", "Together these used 30 vCPU-hours.", "These runs were for 5 cuts of its faces together."]}}